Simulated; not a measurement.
{"formula": "FrCu2Cl6", "space_group": "C2/m", "property": "relaxed structure and formation energy", "method": {"name": "r²SCAN+rVV10", "program": "dft", "known_error": "On compounds with a large volume per atom in our tests, it missed measured formation enthalpies by 0.06 eV per atom and volumes by 1.7% on average."}, "notes": ["The values with spin–orbit coupling rest on a further run, with no atom moved and the spins started along c. All the others leave it out.", "The hull is built from a list of measured and predicted phases of these elements, in the same method. Most of those were relaxed by a learned potential and then loosely by DFT, which in a few left the potential's cell as it was.", "A label such as Cl1 counts that element's sites, in the structure's order.", "The formation energy is relative to bcc Fr (a calculated form, as the solid has never been made), fcc Cu and Cl₂ molecules.", "Nearly all the compounds of Fr from which the hull is built are copies of like elements' compounds, so a missing competing phase is likelier than usual.", "r²SCAN binds monovalent Cu in halides too weakly against divalent Cu and the metal, by 0.3 to 0.5 eV for each Cu atom in our tests against measurement. So it makes the real CuCl, CuBr and CuI unstable, and halides with less Cu too stable.", "Francium has no stable isotope, so this crystal is radioactive.", "Its gap is called direct or indirect in the zone of the magnetic cell, which is twice as large as the crystal's primitive cell and folds its bands.", "r²SCAN+rVV10 can choose the wrong magnetic order, or give one to a crystal that really has none."], "caution": "Some of these results are doubtful; see the notes after them.", "structure": {"cell": {"a": 10.344, "b": 5.895, "c": 7.585, "beta": 97.63}, "sites": [["Fr", "2a", 0, 0, 0], ["Cu", "4i", 0.357, 0, 0.5786], ["Cl", "4i", 0.1532, 0, 0.4535], ["Cl", "4i", 0.4296, 0, 0.3127], ["Cl", "4i", 0.3112, 0, 0.8516]], "relaxed_in": "r²SCAN+rVV10", "before_relaxation": {"source": "a guess, made by putting other elements into another crystal's structure, with its cell estimated from like compounds, by learned potentials and a fit to DFT's volumes", "space_group": "C2/m", "cell": {"a": 10.572, "b": 6.335, "c": 9.398, "beta": 119.94}, "sites": [["Fr", "2a", 0, 0, 0], ["Cu", "4i", 0.3754, 0, 0.5651], ["Cl", "4i", 0.1369, 0, 0.4396], ["Cl", "4i", 0.3783, 0, 0.326], ["Cl", "4i", 0.4034, 0, 0.8119]]}}, "values": {"formation_energy_eV_per_atom": -1.089, "energy_above_hull_meV_per_atom": 10, "band_gap_eV": 0.2, "gap_is_direct": true, "least_direct_gap_eV": 0.2, "density_g_per_cm3": 4.08, "volume_Å3_per_atom": 25.47, "magnetic_order": "antiferromagnetic", "kind_of_order_is_decided_in_this_method": true, "net_moment_μB_per_formula_unit": 0.0, "formation_energy_with_spin_orbit_eV_per_atom": -1.089, "band_gap_with_spin_orbit_eV": 0.2, "dimensions_of_bonding": 3, "is_polar": false, "nearest_neighbours_Å": {"Cu–Cl": 2.18, "Fr–Cl": 3.55}, "neighbours": {"Fr": "12 Cl at 3.55 to 3.91 Å [distorted FrCl₁₂ cuboctahedron; 4 more Cl at 4.63 to 4.75 Å]", "Cu": "6 Cl (4 at 2.18 to 2.25 and 2 at 2.96 Å)", "Cl1": "3 Cu (1 at 2.19 and 2 at 2.96 Å) and 1 Fr at 3.59 Å", "Cl2": "2 Cu at 2.24 and 2.25 Å (96° apart) and 2 Fr at 3.91 Å", "Cl3": "1 Cu at 2.18 Å and 3 Fr (1 at 3.55 and 2 at 3.63 Å)"}, "shortest_distances_of_other_pairs_Å": {"Cu–Cu": 3.33}, "lowest_mixture_of_other_formulas": [{"formula": "CuCl2", "space_group": "C2/m", "share_of_atoms": 0.417, "formation_energy_eV_per_atom": -0.804, "structure_is_from": "the Materials Project"}, {"formula": "FrCuCl3", "space_group": "P6_122", "share_of_atoms": 0.417, "formation_energy_eV_per_atom": -1.452, "structure_is_by_analogy": true}, {"formula": "FrCl5", "space_group": "C2/m", "share_of_atoms": 0.167, "formation_energy_eV_per_atom": -0.95, "structure_is_by_analogy": true}], "energy_above_that_mixture_meV_per_atom": 10}, "notes_on_the_results": {"notes": ["DFT reaches this structure both by itself and after a learned potential has taken the relaxation's first steps. No distortion of lower symmetry was looked for, except any that an order of spins or orbitals brings, so the crystal may be unstable against one.", "The crystal's relaxation moved far from the starting structure.", "Through its 6 Cl, Cu shares edges with 3 Cu, and corners with 2 Cu (Cu–Cl–Cu 170°). That count leaves out Fr.", "Spin–orbit coupling changes the gap by at most a third, and on average narrows the direct gaps by under a third of the least one, so the bands are taken not to be inverted by it.", "In r²SCAN+rVV10, a gap as narrow as this crystal's is often half the real one, or less."]}, "run_times": {"relaxation_and_ground_state": ["The learned potential PET-MAD, first guess at the structure, which DFT may not use (9 atoms): 13 s on 4 vCPUs (AMD EPYC).", "r²SCAN+rVV10 single point, 3 runs (9 atoms): from 32 s (120 k-points, light settings) to 93 s (45 k-points, spin-polarised) on 4 vCPUs (Intel Xeon), summing to 3.4 min.", "r²SCAN+rVV10 single point, 24 runs (spin-polarised): from 17 s (9 atoms, 144 k-points, light settings) to 1.8 min (18 atoms, 243 k-points) on 16 vCPUs (Intel Xeon), summing to 18 min.", "r²SCAN+rVV10 relaxation, 3 runs (9 atoms, spin-polarised): from 32 s (72 k-points, 2 steps) to 2.5 min (63 k-points, 13 steps) on 16 vCPUs, summing to 4.5 min.", "r²SCAN+rVV10 single point with band energies, 5 runs (18 atoms, spin-polarised): from 43 s (30 k-points, bands at 9 k-points) to 4.5 min (243 k-points, bands at 106 k-points) on 16 vCPUs (Intel Xeon), summing to 15 min.", "r²SCAN+rVV10+SOC single point with band energies, 2 runs (18 atoms, 30 k-points): 4.6 min (bands at 9 k-points) and 31 min (with a search for the band edges over many further k-points) on 16 vCPUs (Intel Xeon).", "Together these used 20 vCPU-hours."]}}